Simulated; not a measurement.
{"formula": "CoMnO3", "space_group": "R-3", "property": "lattice thermal conductivity", "of": {"temperature_K": 600}, "method": {"name": "the phonons' Boltzmann equation with three-phonon, four-phonon and isotope scattering but none by spins, and wave-like tunnelling between branches, on forces from r²SCAN+U", "program": "The DFT code, phono3py 4.13 and FourPhonon 1.3, with our own scripts for the force constants", "known_error": "In our test of r²SCAN near 300 K on 44 crystals that are bonded in three dimensions, it lay typically 13% above single crystals' measured values and 50% above polycrystals', and one in ten was off by a factor of 2. None of those was a metal or a magnet, or held hydrogen."}, "notes": ["The crystal is taken as perfectly ordered, and any mixing of its elements on one kind of site, as in a solid solution, would usually lower the conductivity, and greatly if their masses differ widely.", "The conductivity is a mean over directions, for the perfect lattice as it is at 0 K, whether or not that survives to this temperature.", "The force constants were fitted to the forces in 142 randomly displaced supercells, with Born charges found by perturbation theory with PBEsol+U, on the crystal as relaxed in that, with a U of 3.32 eV on Co and 3.9 eV on Mn.", "The forces are those of the ferrimagnetic state that was calculated, at 0 K. Heat that the spins carry is left out, and so is their scattering of phonons. That scattering would lower the lattice's part, above all where the spins are disordered. In our test at 300 K, MnF₂, MnO and MnTe, and NiO and Fe₂O₃ with a U, came out at 0.7 to 1.4 times their measured conductivities, but Cr₂O₃ at 3.4 times.", "The strongest bonds set the cubic forces' share, which says little of a loosely held atom.", "The carriers' medians are weighted by the heat that each mode carries, and that of the free path needn't be the product of the other two. These medians follow whichever modes still carry the heat, so more scattering can raise them.", "Branches are counted from the lowest at each wavevector.", "The phonons' mesh has 1,089 wavevectors, and a listed mode's share of the heat is that of all its equivalent wavevectors together. The modes nearest Γ also stand for the longer waves that the mesh misses, so their shares, and those of the lowest frequencies, depend on the mesh.", "Tunnelling between branches is in the conductivity, and is left out of the shares of the heat and of the medians.", "The grains' walls are taken to scatter every phonon. The values by axis within one grain have the bulk crystal's tunnelling.", "The heat capacity and the diffusivity too are the vibrations' alone.", "Wavevectors q are in the reciprocal axes of the conventional cell.", "The remaining notes are on the crystal's structure and ground state.", "In our tests on oxides, the gap in r²SCAN with a U missed measured ones by 0.5 eV on average, and was about as often too wide as too narrow.", "r²SCAN+U can choose the wrong magnetic order, or give one to a crystal that really has none."], "values": {"conductivity_W_per_m_K": 8.1, "conductivity_by_axis_W_per_m_K": {"a": 8.8, "b": 8.8, "c": 6.6}, "isotopically_pure_conductivity_W_per_m_K": 8.1, "conductivity_in_100_nm_grains_W_per_m_K": 5.7, "conductivity_by_axis_within_one_100_nm_grain_W_per_m_K": {"a": 6.2, "b": 6.2, "c": 4.7}, "frequency_below_which_heat_is_carried_in_100_nm_grains_cm-1": {"50%": 112, "90%": 265}, "percent_of_heat_by_the_lowest_three_branches_in_100_nm_grains": 74, "lattice_thermal_diffusivity_mm2_per_s": 2.1, "isochoric_heat_capacity_MJ_per_m3_K": 3.92, "heat_carriers": {"median_free_path_nm": 26, "median_speed_km_per_s": 3.9, "median_lifetime_ps": 5.9, "percent_of_heat_capacity_that_carries_half_the_heat": 0.73}, "frequency_below_which_heat_is_carried_cm-1": {"50%": 95, "90%": 221}, "percent_of_heat_by_frequency_cm-1": {"0 to 50": 17, "50 to 100": 37, "100 to 150": 27, "150 to 200": 6, "200 to 250": 5, "250 to 300": 4, "over 300": 4}, "percent_of_heat_by_branch": {"1": 20, "2": 37, "3": 24, "4": 3, "5": 2, "6": 2, "7 to 30": 11}, "modes_that_carry_the_most_heat": [{"branch": 3, "at": "q = (1/11, 0, 0)", "equivalent_wavevectors": 6, "frequency_cm-1": 56, "speed_km_per_s": 7.8, "lifetime_ps": 27, "percent_of_heat": 8.4}, {"branch": 2, "at": "q = (1/11, 0, 0)", "equivalent_wavevectors": 6, "frequency_cm-1": 31, "speed_km_per_s": 4.4, "lifetime_ps": 55, "percent_of_heat": 5.5}, {"branch": 2, "at": "q = (1/11, 0, 1/3)", "equivalent_wavevectors": 6, "frequency_cm-1": 45, "speed_km_per_s": 4.1, "lifetime_ps": 43, "percent_of_heat": 3.6}, {"branch": 3, "at": "q = (0, 0, 1/3)", "equivalent_wavevectors": 2, "frequency_cm-1": 57, "speed_km_per_s": 7.0, "lifetime_ps": 25, "percent_of_heat": 2.7}, {"branch": 2, "at": "q = (0, 1/11, 1/3)", "equivalent_wavevectors": 6, "frequency_cm-1": 44, "speed_km_per_s": 4.1, "lifetime_ps": 29, "percent_of_heat": 2.5}, {"branch": 1, "at": "q = (0, 1/11, 1/3)", "equivalent_wavevectors": 6, "frequency_cm-1": 44, "speed_km_per_s": 4.0, "lifetime_ps": 26, "percent_of_heat": 2.2}, {"branch": 3, "at": "q = (1/11, 0, 1/3)", "equivalent_wavevectors": 6, "frequency_cm-1": 77, "speed_km_per_s": 7.0, "lifetime_ps": 7.2, "percent_of_heat": 1.8}, {"branch": 2, "at": "q = (1/11, 1/11, 0)", "equivalent_wavevectors": 6, "frequency_cm-1": 54, "speed_km_per_s": 4.3, "lifetime_ps": 23, "percent_of_heat": 1.7}], "heat_capacity_weighted_anharmonic_linewidth_percent_of_frequency": 2.3, "cubic_forces_at_classical_thermal_displacements_percent_of_harmonic": 19, "four_phonon_percent_of_heat_carrying_phonons_scattering": 10, "tunnelling_percent_of_conductivity": 5}, "structure": {"cell": {"a": 4.942, "c": 13.746}, "sites": [["Co", "6c", 0, 0, 0.139], ["Mn", "6c", 0, 0, 0.3421], ["O", "18f", 0.0167, 0.3729, 0.9229]], "relaxed_in": "r²SCAN+U (U = 2.3 eV on Co and 1.7 eV on Mn)", "starting_structure": "a calculated one from the Materials Project"}, "ground_state": {"method": "r²SCAN+U", "program": "dft", "energy_above_hull_meV_per_atom": 0, "magnetic_order": "ferrimagnetic"}, "notes_on_the_results": {"notes": ["The conductivity would be 11% higher without four-phonon scattering, and 1% lower in the relaxation-time approximation.", "Our own correction for the longest sound waves, which phono3py's mesh samples poorly, gives 12% of the conductivity.", "Tunnelling isn't calculated again for the mean values without four-phonon scattering, with one isotope of each element and in grains, but is held at 0.43 W/(m K).", "By the fitted force constants, the lowest optical mode at Γ is 168 cm⁻¹, moving the atoms mostly along c, with 93% of its kinetic energy on Co; and the lowest mode of the waves that double the cell, at q = (0, 0, 3/2), is 105 cm⁻¹, moving the atoms mostly perpendicular to c, with 50% of its kinetic energy on Mn, 31% on O and 18% on Co.", "A separate calculation of its harmonic spectrum, by frozen waves, found no imaginary mode at its own wavevectors."]}, "run_times": {"this_property": ["Drawing of randomly displaced supercells: 1 s on 4 vCPUs (AMD EPYC).", "r²SCAN+U single point, 146 runs (spin-polarised): from 15 s (30 atoms, 18 k-points) to 2.4 min (50 atoms, 50 k-points) on 16 vCPUs (AMD EPYC), summing to 76 min.", "PBEsol+U single point, 5 runs (10 atoms, spin-polarised): from 7 s (4×4×4 k-mesh, light settings) to 23 s (432 k-points) on 4 vCPUs (AMD EPYC), summing to 56 s.", "PBEsol+U search for the lowest filling of the orbitals, 2 runs (10 atoms, 3×3×3 k-mesh, spin-polarised, light settings): 4 to 13 s each on 4 vCPUs (AMD EPYC).", "PBEsol+U relaxation (10 atoms, 100 k-points, spin-polarised, 6 steps): 15 s on 4 vCPUs (AMD EPYC).", "PBEsol+U single point with band energies (10 atoms, 432 k-points, bands at 142 k-points, spin-polarised): 10 s on 16 vCPUs (AMD EPYC).", "PBEsol+U single point with band energies, 2 runs (10 atoms, 432 k-points, spin-polarised): 18 s (bands at 57 k-points) and 19 s (bands at 38 k-points) on 4 vCPUs (AMD EPYC).", "PBEsol+U DFPT permittivity and Born charges with their ground state (10 atoms, 245 k-points, 384-point k-mesh for the field's response in a reduced basis, 2,240-point k-mesh for the sum of the electric susceptibility, spin-polarised): 4.5 min on 16 vCPUs (AMD EPYC).", "phono3py and FourPhonon, phonon Boltzmann transport with three-phonon scattering and randomly sampled four-phonon processes, after a fit of force constants to given forces (10 atoms, 1,089 three-phonon q-points): 5.8 min on 16 vCPUs (AMD EPYC).", "Together these used 23 vCPU-hours."]}}